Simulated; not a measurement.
{"formula": "Ti2AlN", "space_group": "P6_3/mmc", "property": "the elastic constants, and the bulk, shear and Young's moduli", "method": {"name": "small strains, starting from the crystal as relaxed in r²SCAN", "program": "VASP 6.6.1", "run_in": "r²SCAN", "as_run": ["VASP strained the relaxed crystal, in r²SCAN."], "in_general": "The cell is strained slightly along each independent direction, its atoms are relaxed, and the elastic constants are read from the stresses, in the ground state's own method and magnetic order. The moduli are Hill's means for a dense polycrystal at 0 K. They say how a perfect crystal gives at first, and nothing of when it yields or breaks. Our DFT code, VASP or ABINIT gives the forces and stresses, and our own scripts fit the constants to them. Outside our DFT code they also relax the atoms, and they correct VASP's stress for its cutoff."}, "notes": ["VASP strained the relaxed crystal, in r²SCAN."], "values": {"bulk_modulus_in_GPa": 168, "shear_modulus_in_GPa": 130, "Young's_modulus_in_GPa": 310}, "structure": {"cell": {"a": 2.976, "c": 13.618}, "sites": [["Ti", "4f", "1/3", "2/3", 0.5855], ["Al", "2c", "1/3", "2/3", 0.25], ["N", "2a", 0, 0, 0]], "relaxed_in": "r²SCAN", "starting_structure": "a calculated one from the Materials Project"}, "notes_on_the_results": {"notes": ["Elastic constants in GPa (atoms relaxed under strains of about 2%, x along a and y in the plane of a and b): C₁₁ = 340, C₁₂ = 72.9, C₁₃ = 94.1, C₃₃ = 311, C₄₄ = 138.", "A polycrystal, by Hill's mean: bulk modulus 168 GPa, shear modulus 130 GPa, Young's modulus 310 GPa, Poisson's ratio 0.19."]}, "run_times": {"this_calculation": ["The learned potential PET-OMat, finite-difference Hessian to precondition DFT's relaxation, 4 runs (8 atoms): 13 to 14 s each on 4 vCPUs (AMD EPYC), summing to 54 s.", "VASP, r²SCAN relaxation in a fixed cell for the elastic constants, 2 runs (8 atoms, 2,645 k-points, 3 steps): 9.4 to 10 min each on 16 vCPUs.", "VASP, r²SCAN relaxation in a fixed cell for the elastic constants, 2 runs (8 atoms, 2,645 k-points, 3 steps): 19 to 26 min each on 32 vCPUs.", "Together these used 29 vCPU-hours."]}}